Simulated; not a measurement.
{"formula": "ZrVO4", "space_group": "P2/c", "property": "dielectric response", "method": {"name": "r²SCAN+U (U = 1 eV on V) finite displacements for the vibrations and the Born charges, by forces and Berry phases, and HSE06 perturbation theory for the electronic permittivity, at 0 K, in its magnetic order", "program": "dft", "known_error": "In our tests of this method on magnetic insulators in which HSE06 gave a value, most of them with a U, the electronic permittivity was typically 5% from the measured one (12 crystals, whose mean errors reached 10%), and the static one typically 7% (15, many measured at room temperature, whose mean errors reached 21%)."}, "notes": ["Perturbation theory here doesn't take r²SCAN with spin, so the electronic permittivity is HSE06's, on the same structure.", "The indices and the reflectance, at normal incidence, hold well below the gap and above the vibrations, and the polarisability is by Clausius and Mossotti's relation. A single permittivity is a mean over directions, and the single index and the reflectance follow from the mean electronic permittivity. The principal indices are listed lowest first, and the birefringence is their spread.", "Tensors have x along a and y in the plane of a and b, and a Born tensor is that of the atom at its site's listed position, with a row for each direction of the field. An element's sites are numbered in the structure's order.", "The listed frequencies are harmonic, at Γ and transverse, with each degenerate set given once. Stability away from Γ wasn't calculated.", "The remaining notes are on the crystal's structure and ground state.", "r²SCAN+U can choose the wrong magnetic order, or give one to a crystal that really has none.", "A U can give moments to a compound with one d electron that really has none, as it does the metal SrVO₃, and VO₂, whose ions really pair."], "caution": "Some of these results are doubtful; see the notes after them.", "values": {"static_permittivity": 24.8, "electronic_permittivity": 5.53, "ionic_permittivity": 19.2, "refractive_index": 2.35, "principal_refractive_indices": [2.287, 2.32, 2.447], "birefringence": 0.16, "reflectance_below_the_gap": 0.163, "electronic_polarisability_Å3_per_formula_unit": 8.98, "static_permittivity_tensor": [[29.0, 0, 7.2], [0, 17.4, 0], [7.2, 0, 27.9]], "electronic_permittivity_tensor": [[5.85, 0, 0.25], [0, 5.23, 0], [0.25, 0, 5.52]], "born_charges_e": [{"site": "Zr", "mean": 5.73, "tensor": [[6.01, 0, 0.08], [0, 5.28, 0], [0.23, 0, 5.9]]}, {"site": "V", "mean": 4.95, "tensor": [[5.41, 0, 0.4], [0, 4.49, 0], [0.48, 0, 4.94]]}, {"site": "O1", "mean": -2.71, "tensor": [[-2.83, -1.17, -0.97], [-1.16, -2.64, -0.05], [-1.15, -0.11, -2.65]]}, {"site": "O2", "mean": -2.63, "tensor": [[-2.87, 0.06, 0.73], [0.23, -2.24, -0.1], [0.79, -0.03, -2.77]]}], "infrared_active_frequencies_cm-1": [194, 223, 233, 250, 278, 326, 328, 370, 406, 441, 540, 567, 609, 637, 725], "permittivity_that_each_adds": [4.53, 0.61, 0.79, 2.93, 0.18, 2.29, 1.09, 1.1, 2.25, 1.65, 0.4, 0.2, 1.06, 0.11, 0.04], "other_optical_frequencies_cm-1": [150, 170, 185, 219, 244, 262, 311, 359, 393, 414, 437, 477, 508, 515, 643, 651, 695, 780], "highest_polar_longitudinal_frequency_cm-1": 848}, "structure": {"cell": {"a": 4.865, "b": 5.153, "c": 5.022, "beta": 97}, "sites": [["Zr", "2e", 0, 0.2387, 0.25], ["V", "2f", 0.5, 0.6963, 0.25], ["O", "4g", 0.2377, 0.0811, 0.5958], ["O", "4g", 0.2548, 0.4345, 0.9836]], "relaxed_in": "r²SCAN+U (U = 1 eV on V)", "starting_structure": "a calculated one from the Alexandria database"}, "ground_state": {"method": "r²SCAN+U", "program": "dft", "energy_above_hull_meV_per_atom": 5, "magnetic_order": "antiferromagnetic"}, "notes_on_the_results": {"notes": ["Of the 19.2 that the ions add to the mean permittivity, 4.53 comes from the vibration at 194 cm⁻¹ (kinetic energy 81% O and 18% Zr), 2.93 from that at 250 cm⁻¹ (78% O and 22% Zr) and 2.29 from that at 326 cm⁻¹ (86% O and 11% Zr). The polar vibrations' mean frequency, weighted by what each adds and taken over inverse squares, is 270 cm⁻¹.", "The lowest optical vibration's kinetic energy is 84% Zr, and the highest one's 95% O.", "Where the gap without exact exchange is narrow or closed, as it is here, HSE06's electronic permittivity can be far off.", "The structure's symmetry forbids piezoelectricity.", "For comparison, the crystal was relaxed again and calculated wholly in PBEsol, with a U of 2.4 eV on V. Its volume there is 1.1% smaller. That gives a mean electronic permittivity of 6.75 and a static one of 25.7, with the lowest vibration at 149 cm⁻¹. That relaxation, and any run in PBEsol with phonons or Berry phases, count in this record's times, but not in its values."]}, "run_times": {"this_property": ["r²SCAN+U finite-difference Γ-point phonons with their ground state (24 atoms, 90 k-points, spin-polarised): 25 min on 16 vCPUs (AMD EPYC).", "r²SCAN+U single point with Berry-phase polarisation, 19 runs (24 atoms, 224 k-points, spin-polarised): 2.0 to 7.5 min each on 16 vCPUs (AMD EPYC), summing to 84 min.", "HSE06 single point (24 atoms, 36 k-points, spin-polarised): 6.9 min on 16 vCPUs (AMD EPYC).", "HSE06 DFPT permittivity and Born charges with their ground state (24 atoms, 36 k-points, spin-polarised): 34 min on 32 vCPUs (AMD EPYC).", "PBEsol+U single point, 2 runs (24 atoms, spin-polarised): 9 s (24 k-points, light settings) and 15 s (40 k-points) on 4 vCPUs (Intel Xeon).", "PBEsol+U single point, 3 runs (24 atoms, spin-polarised): from 4 s (24 k-points, light settings) to 27 s (168 k-points) on 16 vCPUs, summing to 36 s.", "PBEsol+U search for the lowest filling of the orbitals, 2 runs (24 atoms, 12 k-points, spin-polarised, light settings): 10 s each on 4 vCPUs (AMD EPYC).", "PBEsol+U relaxation (24 atoms, 40 k-points, spin-polarised, 6 steps): 9 s on 16 vCPUs (AMD EPYC).", "PBEsol+U single point with band energies (24 atoms, 168 k-points, bands at 90 k-points, spin-polarised): 4 s on one H100 GPU.", "PBEsol+U single point with band energies (24 atoms, 168 k-points, bands at 10 k-points, spin-polarised): 7 s on 16 vCPUs (AMD EPYC 9R05).", "PBEsol+U DFPT Γ-point phonons, permittivity and Born charges with their ground state (24 atoms, 90 k-points, 144-point k-mesh for the field's response in a reduced basis, spin-polarised): 35 min on 16 vCPUs (AMD EPYC).", "Together these used 59 vCPU-hours and 4 s of an H100."]}}